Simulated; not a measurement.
{"series": "Capture at the (-2/-3) level of v_Ga in crystalline InGaZnO₄, with Ga and Zn ordered in rows, alone and with a neighbouring defect", "what_changes": "the neighbour", "about": "These values are gathered from the members' own records, and the series may have further members that aren't given here. A pair of members is compared in the methods that have both. The methods disagree on it if two put it in opposite orders, each by more than any stated margin, and it's otherwise too close to tell if one is within that margin. Signs are counted likewise. A percentage is null where the mean size is within the margin. Agreement between methods doesn't show that they're right.", "quantities": [{"quantity": "the level above the valence band, in eV", "methods_and_checks": ["DFT, in supercells of 120 to 224 sites, with the screened hybrid HSE06, r²SCAN with 1/ε∞ of exact exchange (DD-r²SCAN), the middle-range hybrid HISS and plain r²SCAN. Each has its own band edges and its own curves, along the line between the two charges' minima. A small v is a vacancy. HSE06's levels passed their lab check, missing 55 measured ones, mostly in Si, Ge and GaN, by 0.13 eV on average (10% of the gap), while HISS's and r²SCAN's failed it. HSE06's differences within a host missed by 0.14 eV, nearly their own mean size, its only three in oxides were about 0.4 eV too shallow, and no gate oxide or silicon nitride was checked."], "members": [{"member": "v_Ga", "note": "-2 is never the stable charge. Its own record has further notes.", "HSE06": 1.63, "DD-r²SCAN": 2.31, "HISS": 2.21, "r²SCAN": 0.98}, {"member": "N_O–v_Ga", "note": "-2 is never the stable charge. Its own record has further notes.", "HSE06": 2.45, "DD-r²SCAN": 3.09, "HISS": 3.05, "r²SCAN": 1.62}, {"member": "Mg_Zn–v_Ga", "note": "-2 is never the stable charge. Its own record has further notes.", "HSE06": 1.66, "DD-r²SCAN": 2.34, "HISS": 2.24, "r²SCAN": 0.95}, {"member": "Al_Ga–v_Ga", "note": "Its own record has further notes.", "HSE06": 1.73, "DD-r²SCAN": 2.4, "HISS": 2.28, "r²SCAN": 1.0}], "agreement": {"margin": 0.03, "all methods": {"on_each_member's_sign": {"agree": 4, "disagree": 0}, "on_each_pair's_order": {"agree": 4, "disagree": 0, "too_close_to_tell": 2}}, "DD-r²SCAN against HSE06": {"on_each_member's_sign": {"agree": 4, "disagree": 0}, "on_each_pair's_order": {"agree": 5, "disagree": 0, "too_close_to_tell": 1}, "mean_difference": 0.667, "mean_absolute_difference_as_percent_of_the_mean_size": 35.7, "mean_absolute_difference_in_changes_between_members_as_percent_of_their_mean_size": 5.1}, "HISS against HSE06": {"on_each_member's_sign": {"agree": 4, "disagree": 0}, "on_each_pair's_order": {"agree": 5, "disagree": 0, "too_close_to_tell": 1}, "mean_difference": 0.577, "mean_absolute_difference_as_percent_of_the_mean_size": 30.9, "mean_absolute_difference_in_changes_between_members_as_percent_of_their_mean_size": 5.9}, "r²SCAN against HSE06": {"on_each_member's_sign": {"agree": 4, "disagree": 0}, "on_each_pair's_order": {"agree": 4, "disagree": 0, "too_close_to_tell": 2}, "mean_difference": -0.73, "mean_absolute_difference_as_percent_of_the_mean_size": 39.1, "mean_absolute_difference_in_changes_between_members_as_percent_of_their_mean_size": 22.1}}}, {"quantity": "the mean of the two charges' relaxation energies, in eV", "methods_and_checks": ["DFT, in supercells of 120 to 224 sites, with the screened hybrid HSE06, r²SCAN with 1/ε∞ of exact exchange (DD-r²SCAN), the middle-range hybrid HISS and plain r²SCAN. Each has its own band edges and its own curves, along the line between the two charges' minima. A small v is a vacancy. These missed their lab check: 20 in HSE06, mostly in GaN, were too large by 0.17 eV on average (53% of their mean), as an offset and not a factor, though changes within a host were good to 28%."], "members": [{"member": "v_Ga", "note": "-2 is never the stable charge. Its own record has further notes.", "HSE06": 1.03, "DD-r²SCAN": 1.26, "HISS": 1.39, "r²SCAN": 0.4}, {"member": "N_O–v_Ga", "note": "-2 is never the stable charge. Its own record has further notes.", "HSE06": 1.15, "DD-r²SCAN": 1.29, "HISS": 1.41, "r²SCAN": 0.74}, {"member": "Mg_Zn–v_Ga", "note": "-2 is never the stable charge. Its own record has further notes.", "HSE06": 1.06, "DD-r²SCAN": 1.28, "HISS": 1.39, "r²SCAN": 0.43}, {"member": "Al_Ga–v_Ga", "note": "Its own record has further notes.", "HSE06": 1.09, "DD-r²SCAN": 1.33, "HISS": 1.44, "r²SCAN": 0.63}], "agreement": {"margin": 0.03, "all methods": {"on_each_member's_sign": {"agree": 4, "disagree": 0}, "on_each_pair's_order": {"agree": 1, "disagree": 1, "too_close_to_tell": 4}}, "DD-r²SCAN against HSE06": {"on_each_member's_sign": {"agree": 4, "disagree": 0}, "on_each_pair's_order": {"agree": 1, "disagree": 1, "too_close_to_tell": 4}, "mean_difference": 0.208, "mean_absolute_difference_as_percent_of_the_mean_size": 19.2, "mean_absolute_difference_in_changes_between_members_as_percent_of_their_mean_size": 79.5}, "HISS against HSE06": {"on_each_member's_sign": {"agree": 4, "disagree": 0}, "on_each_pair's_order": {"agree": 1, "disagree": 0, "too_close_to_tell": 5}, "mean_difference": 0.325, "mean_absolute_difference_as_percent_of_the_mean_size": 30.0, "mean_absolute_difference_in_changes_between_members_as_percent_of_their_mean_size": 82.1}, "r²SCAN against HSE06": {"on_each_member's_sign": {"agree": 4, "disagree": 0}, "on_each_pair's_order": {"agree": 4, "disagree": 0, "too_close_to_tell": 2}, "mean_difference": -0.532, "mean_absolute_difference_as_percent_of_the_mean_size": 49.2, "mean_absolute_difference_in_changes_between_members_as_percent_of_their_mean_size": 212.8}}}, {"quantity": "the classical barrier to capturing an electron, in eV, where the level is in the gap and the curves give one under 2.5", "methods_and_checks": ["DFT, in supercells of 120 to 224 sites, with the screened hybrid HSE06, r²SCAN with 1/ε∞ of exact exchange (DD-r²SCAN), the middle-range hybrid HISS and plain r²SCAN. Each has its own band edges and its own curves, along the line between the two charges' minima. A small v is a vacancy. These missed their lab check: half of 16 in HSE06 were 0.12 to 2.3 eV where the measured activation energy is under 0.09, so a high one doesn't show that the real capture is slow."], "members": [{"member": "v_Ga", "note": "-2 is never the stable charge. Its own record has further notes.", "HSE06": 0.0, "DD-r²SCAN": 0.02, "HISS": 0.02, "r²SCAN": 0.08}, {"member": "N_O–v_Ga", "note": "-2 is never the stable charge. Its own record has further notes.", "DD-r²SCAN": 0.04, "HISS": 0.05}, {"member": "Mg_Zn–v_Ga", "note": "-2 is never the stable charge. Its own record has further notes.", "HSE06": 0.0, "DD-r²SCAN": 0.02, "HISS": 0.02, "r²SCAN": 0.08}, {"member": "Al_Ga–v_Ga", "note": "Its own record has further notes.", "HSE06": 0.0, "DD-r²SCAN": 0.01, "HISS": 0.01, "r²SCAN": 0.0}]}, {"quantity": "the classical barrier to capturing a hole, in eV, where the level is in the gap and the curves give one under 2.5", "methods_and_checks": ["DFT, in supercells of 120 to 224 sites, with the screened hybrid HSE06, r²SCAN with 1/ε∞ of exact exchange (DD-r²SCAN), the middle-range hybrid HISS and plain r²SCAN. Each has its own band edges and its own curves, along the line between the two charges' minima. A small v is a vacancy. These missed their lab check: half of 16 in HSE06 were 0.12 to 2.3 eV where the measured activation energy is under 0.09, so a high one doesn't show that the real capture is slow."], "members": [{"member": "v_Ga", "note": "-2 is never the stable charge. Its own record has further notes. HSE06's, DD-r²SCAN's, HISS's and r²SCAN's rest on an extended curve."}, {"member": "N_O–v_Ga", "note": "-2 is never the stable charge. Its own record has further notes. HSE06's rests on an extended curve."}, {"member": "Mg_Zn–v_Ga", "note": "-2 is never the stable charge. Its own record has further notes. HSE06's, DD-r²SCAN's, HISS's and r²SCAN's rest on an extended curve."}, {"member": "Al_Ga–v_Ga", "note": "Its own record has further notes. HSE06's is 0.1 to 0.2, by where the extension begins. HISS's and r²SCAN's rest on an extended curve. In HSE06 the range of the hole's barrier includes an extension from a point at which two orbitals seem to mix, which tends to be too high."}]}]}